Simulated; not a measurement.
{"formula": "Sc12ZnAl3", "space_group": "P4/mmm", "property": "orbital make-up of the electronic states", "method": {"name": "r²SCAN, with Löwdin's projections of the states", "program": "our DFT code", "known_error": "In our tests on 61 crystals, our DFT code and VASP agreed within 0.05 eV on a centre and 1 point on a share nine times in ten, but another choice of orbitals often changes a share by 10 to 60% of itself, and typically moves a centre by 0.1 eV, or by 0.3 for an early metal's d and 0.7 for a metal's p."}, "notes": ["Our DFT code projects the states on free atoms' orbitals, made orthogonal by Löwdin's method, and our own script averages over energy, so counts and shares are approximate.", "A shell's centre is the mean energy of the middle 80% of its filled states, over all its element's atoms, and its marks are the means around their 10% and 90% points. Its count includes its share of the bonds, so a formally empty shell has one too.", "In our tests against measurement (in arXiv:1505.05245 and arXiv:2007.11150), r²SCAN put the d states of Zn and Cd 1.6 to 3.2 eV too high.", "Energies are from the Fermi level, and states are counted down to −17 eV. A shell may have gaps between its marks, so its centre is a mean and needn't be a level. Weight in a distant band can pull a mark far out, and the centre too.", "Densities of states are of both spins, and are converged to about 5%, except beside narrow peaks and in dips. Those at the Fermi level are averaged over about 0.1 eV, so beside a steep edge they take in its tail.", "The rest of the states lies in shells that aren't named, such as most elements' outer s, or in no orbital, as between the atoms. Most metals' empty p shells aren't projected on, so their neighbours' counts and shares take in part of that weight.", "The d shell of Sc is wide enough to take in part of the neighbours' states, so its weight in the filled states and at the Fermi level can be too high.", "The remaining notes are on the crystal's structure and ground state.", "r²SCAN can give a metal moments that are too large, or that the real one lacks, and can choose the wrong order."], "caution": "The crystal's structure or ground state is in some doubt; see the notes after the results.", "values": {"filled_shells": {"Sc 3d": {"electrons_per_atom": 1.9, "centre_eV": -1.05, "lower_mark_eV": -3.0, "upper_mark_eV": -0.2}, "Zn 3d": {"electrons_per_atom": 9.9, "centre_eV": -6.72, "lower_mark_eV": -6.8, "upper_mark_eV": -6.7}, "Al 3p": {"electrons_per_atom": 2.8, "centre_eV": -1.82, "lower_mark_eV": -3.5, "upper_mark_eV": -0.7}}, "states_at_the_fermi_level_per_eV_per_atom": 0.87, "mean_states_per_eV_per_atom_in_ranges_from_the_fermi_level": {"−1.5 to 0 eV": 1.0, "−0.3 to 0 eV": 1.01, "0 to 0.3 eV": 0.77, "0 to 1.5 eV": 1.14}, "shares_at_the_fermi_level_percent": {"Sc 3d": 83, "Al 3p": 4, "the rest": 13}, "states_at_the_fermi_level_per_eV_per_atom_of_its_element": {"Sc 3d": 0.97, "Zn 3d": 0.016, "Al 3p": 0.18}}, "structure": {"cell": {"a": 4.431, "c": 17.7}, "sites": [["Sc", "1a", 0, 0, 0], ["Sc", "1b", 0, 0, 0.5], ["Sc", "2g", 0, 0, 0.2481], ["Sc", "4i", 0, 0.5, 0.1236], ["Sc", "4i", 0, 0.5, 0.3745], ["Zn", "1c", 0.5, 0.5, 0], ["Al", "1d", 0.5, 0.5, 0.5], ["Al", "2h", 0.5, 0.5, 0.2481]], "relaxed_in": "r²SCAN", "starting_structure": "a calculated one from the Alexandria database"}, "ground_state": {"method": "r²SCAN", "program": "our DFT code", "energy_above_hull_meV_per_atom": 55, "magnetic_order": "ferromagnetic", "kind_of_order_is_decided_in_this_method": false}, "notes_on_the_results": {"notes": ["Within 1.5 eV of the Fermi level the density of states, per eV and atom and averaged over about 0.1 eV, is highest (1.51) at +0.95 eV. Within 1.5 eV of the Fermi level it is lowest (0.58) at the lower end of that range.", "The remaining notes are on the crystal's structure and ground state.", "The magnetic order is undecided, since the lowest states are too close to rank with confidence."]}, "run_times": {"this_property": ["Our DFT code, r²SCAN single point with density of states (16 atoms, 192 k-points, 900-point k-mesh for the density of states, spin-polarised): 76 s on 16 vCPUs (AMD EPYC)."]}}